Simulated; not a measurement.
{"formula": "Eu3O(OH)4", "space_group": "P-3m1", "property": "optical response and colour of a metal", "method": {"name": "r²SCAN+rVV10", "program": "dft", "known_error": "In our tests on 21 metals, its reflectance near 633 nm missed the measured one by 4 percentage points in the median, but by 19 to 28 in copper, TiN and AuAl₂, and in an earlier test by 38 in VN."}, "notes": ["The spectrum is that of independent particles, without local fields or spin–orbit coupling. The free electrons' damping isn't calculated, but taken as 0.1 eV. The transitions between bands are smeared by 0.1 eV, and their lifetimes, which would smooth peaks and dips, are left out.", "A reflectance is a flat surface's at normal incidence, and the colour is that of its mirror reflection in daylight. They and ε are means over polarisations. The film is free-standing and has that mean ε, and the sunlight is AM1.5G. The sphere is far smaller than the wavelength, and a value for a range is a mean over photon energy.", "These are the figures of the magnetic order that is given, and can change much with that order. The plasma energy and colour can be far off if the moments are false. Local fields would change ε most for light polarised perpendicular to its layers. r²SCAN+rVV10 misplaces the f levels of Eu, so the transitions from or to them are unreliable.", "The remaining notes are on the crystal's structure and ground state.", "r²SCAN can make the volume of a compound of divalent Eu 5% too small.", "Going by its formulas, the lowest mixture of competing phases holds more trivalent Eu than the crystal does. r²SCAN binds that ion too weakly, and so puts the crystal too low against that mixture, by up to about 130 meV per atom."], "caution": "Some of these results are doubtful; see the notes after them.", "values": {"unscreened_plasma_energy_of_free_electrons_eV": null, "polarisation_of_plasmon_and_onset": "none, as they are those of the mean ε", "lowest_plasmon_eV": null, "interband_onset_eV": null, "reflectance_percent": {"450 nm": 9, "550 nm": 11, "633 nm": 11, "650 nm": 11}, "permittivity_at_633_nm": {"ε1": 2.5, "ε2": 1.9}, "interband_ε2": {"0.5 eV": 7.5, "0.75 eV": 4.3, "1 eV": 4.1, "1.25 eV": 4.1, "1.5 eV": 2.7, "2 eV": 1.9, "3 eV": 1.9, "5 eV": 0.7}, "colour_CIELAB": {"L*": 39, "a*": -2, "b*": 3, "C*": 4}, "sunlight_absorbed_by_an_opaque_piece_percent": 85, "daylight_through_a_10_nm_film_percent": 81, "width_of_hyperbolic_range_eV": 0.0, "absorption_of_a_small_sphere_in_water_um2_per_um3": {"400 to 700 nm": 13, "700 to 1350 nm": 10}, "mean_interband_ε2_from_800_to_2500_nm": 4.3}, "structure": {"cell": {"a": 3.706, "c": 13.046}, "sites": [["Eu", "1a", 0, 0, 0], ["Eu", "2d", "1/3", "2/3", 0.3923], ["O", "1b", 0, 0, 0.5], ["O", "2d", "1/3", "2/3", 0.0945], ["O", "2d", "1/3", "2/3", 0.7054], ["H", "2d", "1/3", "2/3", 0.1684], ["H", "2d", "1/3", "2/3", 0.7794]], "relaxed_in": "r²SCAN+rVV10", "starting_structure": "a calculated one, made by putting other elements into a structure from the Materials Project or the Crystallography Open Database and relaxing it with the learned potential PET-OMat"}, "ground_state": {"method": "r²SCAN+rVV10", "program": "dft", "energy_above_hull_meV_per_atom": 78, "magnetic_order": "ferromagnetic", "kind_of_order_is_decided_in_this_method": false}, "notes_on_the_results": {"notes": ["In this method it is a semimetal, whose few free carriers depend on how the Fermi level is smeared. Their plasma energy comes out about 0.5 eV (0.6 across c and 0.3 along c), which is too rough to count as a value, and the plasmon gets none either.", "The mean ε₂ of the transitions between bands is already over 1 at 0.3 eV, the lowest energy that is looked at, so no onset is given. But it falls under 1 higher up. Counting only energies below 5 eV, it stays there longest from 3.38 eV, and that stretch ends at 5.23 eV.", "At 633 nm, depending on the polarisation, it reflects 10% across c and 13% along c, a contrast of 3 points.", "Between 0.5 and 5 eV, a small sphere of it in water absorbs with its most prominent peak at 3.00 eV, where its cross-section for each volume is 18 μm² per μm³ and ε is 2.4 + 2.4i for the polarisation that absorbs most. The sphere's plasmon needs ε₁ near −3.5 and a small ε₂.", "From 0.3 eV, the lowest energy that is looked at, to 0.56 eV, ε₁ is negative for one polarisation and positive for another. But to count as hyperbolic it has to be larger in size than ε₂ in both, and no such range is 0.05 eV wide. Within that stretch it comes nearest at 0.40 eV, where ε is −3.1 + 14i across c and 2.7 + 8.1i along c.", "The remaining notes are on the crystal's structure and ground state.", "The crystal's relaxation moved far from the starting structure.", "The magnetic order is undecided, since the lowest states are too close to rank with confidence.", "r²SCAN puts europium's filled 4f states too high, which often closes a gap, and then makes its magnetic order unreliable. In that functional the crystal's electrons nearly fill whole bands, so the real one may well be a semiconductor.", "r²SCAN+rVV10 can choose the wrong magnetic order in a metal."]}, "run_times": {"this_property": ["r²SCAN+rVV10 single point with independent-particle optics (12 atoms, 676 k-points, 140 bands, k·p interpolation between the k-points, spin-polarised): 58 s on 16 vCPUs (AMD EPYC)."]}}